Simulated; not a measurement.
{"material": "amorphous Nb₀.₆Ti₀.₄O₂.₃ on 4H-SiC", "family": "amorphous insulators on GaN and silicon carbide", "design": {"channel": "4H-SiC", "host": "Nb", "guest": "Ti", "share": 0.4, "nitrogen": 0}, "what": "one periodic stack of amorphous Nb₀.₆Ti₀.₄O₂.₃ and 4H-SiC(0001), with two interfaces", "formula": "Nb18Ti12C120H24O81Si120", "method": "Quenched from the melt with the learned potential PET-MAD, and partly relaxed in r²SCAN with the channel's inner planes held. The barriers use this stack's line-up, HSE06 edges for the channel, and dielectric-dependent PBE0 edges for the vibrating glass. The channel is two mirrored halves, whose backs are capped with hydrogen and face each other across a gap.", "check_against_measurements": {"summary": "Barriers for holes were compared with 18 photoemission values from three groups, mostly of simple oxides on GaN. A change of insulator within one group's values was 0.63 eV off, against 1.03 eV for predicting no change, but among the metal oxides alone it was hardly better than predicting no change. Barriers for electrons failed the same check (1.6 eV off, no better than no change), and oxynitrides, the interface's own dipole and the other properties are unchecked.", "properties": {"barrier for holes": {"bar": "missed, with an error in a change of 0.63 eV, where 0.5 was allowed and predicting no change gives 1.03", "least_change_taken_as_resolved": "0.65 eV"}}, "failed": {"barrier for electrons": "an error in a change of 1.63 eV, against a bar of 0.50 and 1.60 for predicting no change"}}, "known_limit": "Against 12 measured cases on GaN and SiC, ten of this method's conduction edges were within about 0.8 eV, as often high as low. MgO's was about 3 eV too low, and that of an oxide of Al and Ti 1.5 eV too high. So a change in the barrier for electrons between insulators was no better than predicting none.", "caveats": ["By our own rule, a cell is partly crystallised if its cations' strongest Bragg peak is over half a perfect crystal's. Glassy ones have 0.15 to 0.4 of it, and some lie between.", "The hybrid's gaps of these glasses can miss those of real films by about 2 eV either way. Silica's is 9.9 eV against a measured 8.9 (Afanas'ev and Stesmans, 2000), and MgO's barriers on GaN are 2.3 eV for holes and 0.1 for electrons, against a measured 1.2 and 2.8 (Supardan and colleagues, 2019)."], "quench_ps": 13.8, "partly_crystallised": false, "strongest_bragg_peak_of_the_cations": 0.316, "barriers_ev": {"electrons": -0.605, "holes": 2.339}, "r2scan_gap_at_one_k_point_ev": 1.669, "largest_force_left_ev_angstrom": 0.344, "structure_from_learned_potential": {"lattice_angstrom": [[9.228, 5.328, 0.0], [-9.228, 5.328, 0.0], [0.0, 0.0, 47.312]], "sites_fractional": [["Si", 0.9957, 0.5069, 0.5816], ["Si", 0.1649, 0.8348, 0.5794], ["Si", 0.9971, 0.0023, 0.5786], ["Si", 0.1648, 0.3404, 0.5806], ["Si", 0.3356, 0.6693, 0.5792], ["Si", 0.3335, 0.1711, 0.5798], ["Si", 0.4955, 0.4995, 0.58], ["Si", 0.6656, 0.8375, 0.5783], ["Si", 0.5024, 0.004, 0.5798], ["Si", 0.6634, 0.3357, 0.5783], ["Si", 0.8306, 0.6699, 0.5791], ["Si", 0.8315, 0.1705, 0.5791], ["C", 0.166, 0.6678, 0.5669], ["C", 0.3333, 0.0024, 0.5671], ["C", 0.1648, 0.1711, 0.5673], ["C", 0.3317, 0.5014, 0.5657], ["C", 0.4991, 0.8367, 0.5658], ["C", 0.4981, 0.336, 0.5654], ["C", 0.6631, 0.6677, 0.5663], ["C", 0.8326, 0.0043, 0.5652], ["C", 0.6658, 0.1698, 0.5655], ["C", 0.8312, 0.5036, 0.5661], ["C", 0.9988, 0.8357, 0.5657], ["C", 0.9981, 0.3392, 0.5674], ["Si", 0.1662, 0.6663, 0.5266], ["Si", 0.3335, 0.0004, 0.5266], ["Si", 0.1664, 0.1679, 0.5267], ["Si", 0.3329, 0.4999, 0.5262], ["Si", 0.4997, 0.8339, 0.5261], ["Si", 0.4996, 0.3339, 0.526], ["Si", 0.6658, 0.6663, 0.5263], ["Si", 0.8332, 0.0009, 0.5258], ["Si", 0.6664, 0.167, 0.526], ["Si", 0.8333, 0.5007, 0.5263], ["Si", 0.9997, 0.8336, 0.526], ["Si", 0.9999, 0.3349, 0.5268], ["C", 0.1667, 0.5, 0.5128], ["C", 0.3333, 0.8333, 0.5128], ["C", 0.1667, 1.0, 0.5128], ["C", 0.3333, 0.3333, 0.5128], ["C", 0.5, 0.6667, 0.5128], ["C", 0.5, 0.1667, 0.5128], ["C", 0.6667, 0.5, 0.5128], ["C", 0.8333, 0.8333, 0.5128], ["C", 0.6667, 1.0, 0.5128], ["C", 0.8333, 0.3333, 0.5128], ["C", 0.0, 0.6667, 0.5128], ["C", 0.0, 0.1667, 0.5128], ["Si", 0.1667, 0.5, 0.4728], ["Si", 0.3333, 0.8333, 0.4728], ["Si", 0.1667, 1.0, 0.4728], ["Si", 0.3333, 0.3333, 0.4728], ["Si", 0.5, 0.6667, 0.4728], ["Si", 0.5, 0.1667, 0.4728], ["Si", 0.6667, 0.5, 0.4728], ["Si", 0.8333, 0.8333, 0.4728], ["Si", 0.6667, 1.0, 0.4728], ["Si", 0.8333, 0.3333, 0.4728], ["Si", 0.0, 0.6667, 0.4728], ["Si", 0.0, 0.1667, 0.4728], ["C", 0.1667, 0.6667, 0.4595], ["C", 0.3333, 0.0, 0.4595], ["C", 0.1667, 0.1667, 0.4595], ["C", 0.3333, 0.5, 0.4595], ["C", 0.5, 0.8333, 0.4595], ["C", 0.5, 0.3333, 0.4595], ["C", 0.6667, 0.6667, 0.4595], ["C", 0.8333, 0.0, 0.4595], ["C", 0.6667, 0.1667, 0.4595], ["C", 0.8333, 0.5, 0.4595], ["C", 0.0, 0.8333, 0.4595], ["C", 0.0, 0.3333, 0.4595], ["Si", 0.1667, 0.6667, 0.4196], ["Si", 0.3333, 0.0, 0.4196], ["Si", 0.1667, 0.1667, 0.4196], ["Si", 0.3333, 0.5, 0.4196], ["Si", 0.5, 0.8333, 0.4196], ["Si", 0.5, 0.3333, 0.4196], ["Si", 0.6667, 0.6667, 0.4196], ["Si", 0.8333, 0.0, 0.4196], ["Si", 0.6667, 0.1667, 0.4196], ["Si", 0.8333, 0.5, 0.4196], ["Si", 0.0, 0.8333, 0.4196], ["Si", 0.0, 0.3333, 0.4196], ["C", 1.0, 0.5, 0.4064], ["C", 0.1667, 0.8333, 0.4064], ["C", 0.0, 0.0, 0.4064], ["C", 0.1667, 0.3333, 0.4064], ["C", 0.3333, 0.6667, 0.4064], ["C", 0.3333, 0.1667, 0.4064], ["C", 0.5, 0.5, 0.4064], ["C", 0.6667, 0.8333, 0.4064], ["C", 0.5, 1.0, 0.4064], ["C", 0.6667, 0.3333, 0.4064], ["C", 0.8333, 0.6667, 0.4064], ["C", 0.8333, 0.1667, 0.4064], ["Si", 1.0, 0.5, 0.3664], ["Si", 0.1667, 0.8333, 0.3664], ["Si", 0.0, 0.0, 0.3664], ["Si", 0.1667, 0.3333, 0.3664], ["Si", 0.3333, 0.6667, 0.3664], ["Si", 0.3333, 0.1667, 0.3664], ["Si", 0.5, 0.5, 0.3664], ["Si", 0.6667, 0.8333, 0.3664], ["Si", 0.5, 1.0, 0.3664], ["Si", 0.6667, 0.3333, 0.3664], ["Si", 0.8333, 0.6667, 0.3664], ["Si", 0.8333, 0.1667, 0.3664], ["C", 0.1667, 0.6667, 0.353], ["C", 0.3333, 0.0, 0.353], ["C", 0.1667, 0.1667, 0.353], ["C", 0.3333, 0.5, 0.353], ["C", 0.5, 0.8333, 0.353], ["C", 0.5, 0.3333, 0.353], ["C", 0.6667, 0.6667, 0.353], ["C", 0.8333, 0.0, 0.353], ["C", 0.6667, 0.1667, 0.353], ["C", 0.8333, 0.5, 0.353], ["C", 0.0, 0.8333, 0.353], ["C", 0.0, 0.3333, 0.353], ["H", 0.1667, 0.6667, 0.3304], ["H", 0.3333, 0.0, 0.3304], ["H", 0.1667, 0.1667, 0.3304], ["H", 0.3333, 0.5, 0.3304], ["H", 0.5, 0.8333, 0.3304], ["H", 0.5, 0.3333, 0.3304], ["H", 0.6667, 0.6667, 0.3304], ["H", 0.8333, 0.0, 0.3304], ["H", 0.6667, 0.1667, 0.3304], ["H", 0.8333, 0.5, 0.3304], ["H", 0.0, 0.8333, 0.3304], ["H", 0.0, 0.3333, 0.3304], ["Si", 0.0007, 0.5026, 0.0005], ["Si", 0.1672, 0.8311, 0.9995], ["Si", 0.9996, 0.0007, 0.0013], ["Si", 0.1665, 0.3348, 0.0001], ["Si", 0.3371, 0.6665, 0.9996], ["Si", 0.3321, 0.1699, 0.0014], ["Si", 0.5, 0.5001, 0.9994], ["Si", 0.667, 0.8334, 0.0012], ["Si", 0.4989, 0.9985, 0.0002], ["Si", 0.6591, 0.3324, 0.9976], ["Si", 0.8354, 0.6734, 0.9993], ["Si", 0.8324, 0.1695, 0.9986], ["C", 0.1693, 0.667, 0.0135], ["C", 0.3322, 0.0004, 0.0128], ["C", 0.165, 0.1685, 0.0138], ["C", 0.3335, 0.4992, 0.0133], ["C", 0.5004, 0.8339, 0.0138], ["C", 0.4997, 0.3351, 0.0138], ["C", 0.6664, 0.6663, 0.0136], ["C", 0.8325, 0.003, 0.0133], ["C", 0.6654, 0.1688, 0.012], ["C", 0.8299, 0.5, 0.0114], ["C", 0.003, 0.8349, 0.0138], ["C", 0.9991, 0.3342, 0.0128], ["Si", 0.1674, 0.6668, 0.0531], ["Si", 0.3329, 0.9997, 0.053], ["Si", 0.1664, 0.1673, 0.0534], ["Si", 0.3334, 0.4998, 0.0531], ["Si", 0.4999, 0.8333, 0.0533], ["Si", 0.5006, 0.3342, 0.0532], ["Si", 0.6666, 0.6662, 0.0531], ["Si", 0.8329, 0.0008, 0.0531], ["Si", 0.6666, 0.1674, 0.0525], ["Si", 0.832, 0.4997, 0.0523], ["Si", 0.0006, 0.8333, 0.0532], ["Si", 0.9998, 0.3333, 0.0529], ["C", 0.1667, 0.5, 0.0664], ["C", 0.3333, 0.8333, 0.0664], ["C", 0.1667, 1.0, 0.0664], ["C", 0.3333, 0.3333, 0.0664], ["C", 0.5, 0.6667, 0.0664], ["C", 0.5, 0.1667, 0.0664], ["C", 0.6667, 0.5, 0.0664], ["C", 0.8333, 0.8333, 0.0664], ["C", 0.6667, 1.0, 0.0664], ["C", 0.8333, 0.3333, 0.0664], ["C", 0.0, 0.6667, 0.0664], ["C", 0.0, 0.1667, 0.0664], ["Si", 0.1667, 0.5, 0.1064], ["Si", 0.3333, 0.8333, 0.1064], ["Si", 0.1667, 1.0, 0.1064], ["Si", 0.3333, 0.3333, 0.1064], ["Si", 0.5, 0.6667, 0.1064], ["Si", 0.5, 0.1667, 0.1064], ["Si", 0.6667, 0.5, 0.1064], ["Si", 0.8333, 0.8333, 0.1064], ["Si", 0.6667, 1.0, 0.1064], ["Si", 0.8333, 0.3333, 0.1064], ["Si", 0.0, 0.6667, 0.1064], ["Si", 0.0, 0.1667, 0.1064], ["C", 0.1667, 0.6667, 0.1198], ["C", 0.3333, 0.0, 0.1198], ["C", 0.1667, 0.1667, 0.1198], ["C", 0.3333, 0.5, 0.1198], ["C", 0.5, 0.8333, 0.1198], ["C", 0.5, 0.3333, 0.1198], ["C", 0.6667, 0.6667, 0.1198], ["C", 0.8333, 0.0, 0.1198], ["C", 0.6667, 0.1667, 0.1198], ["C", 0.8333, 0.5, 0.1198], ["C", 0.0, 0.8333, 0.1198], ["C", 0.0, 0.3333, 0.1198], ["Si", 0.1667, 0.6667, 0.1597], ["Si", 0.3333, 0.0, 0.1597], ["Si", 0.1667, 0.1667, 0.1597], ["Si", 0.3333, 0.5, 0.1597], ["Si", 0.5, 0.8333, 0.1597], ["Si", 0.5, 0.3333, 0.1597], ["Si", 0.6667, 0.6667, 0.1597], ["Si", 0.8333, 0.0, 0.1597], ["Si", 0.6667, 0.1667, 0.1597], ["Si", 0.8333, 0.5, 0.1597], ["Si", 0.0, 0.8333, 0.1597], ["Si", 0.0, 0.3333, 0.1597], ["C", 1.0, 0.5, 0.1728], ["C", 0.1667, 0.8333, 0.1728], ["C", 0.0, 0.0, 0.1728], ["C", 0.1667, 0.3333, 0.1728], ["C", 0.3333, 0.6667, 0.1728], ["C", 0.3333, 0.1667, 0.1728], ["C", 0.5, 0.5, 0.1728], ["C", 0.6667, 0.8333, 0.1728], ["C", 0.5, 1.0, 0.1728], ["C", 0.6667, 0.3333, 0.1728], ["C", 0.8333, 0.6667, 0.1728], ["C", 0.8333, 0.1667, 0.1728], ["Si", 1.0, 0.5, 0.2129], ["Si", 0.1667, 0.8333, 0.2129], ["Si", 0.0, 0.0, 0.2129], ["Si", 0.1667, 0.3333, 0.2129], ["Si", 0.3333, 0.6667, 0.2129], ["Si", 0.3333, 0.1667, 0.2129], ["Si", 0.5, 0.5, 0.2129], ["Si", 0.6667, 0.8333, 0.2129], ["Si", 0.5, 1.0, 0.2129], ["Si", 0.6667, 0.3333, 0.2129], ["Si", 0.8333, 0.6667, 0.2129], ["Si", 0.8333, 0.1667, 0.2129], ["C", 0.1667, 0.6667, 0.2262], ["C", 0.3333, 0.0, 0.2262], ["C", 0.1667, 0.1667, 0.2262], ["C", 0.3333, 0.5, 0.2262], ["C", 0.5, 0.8333, 0.2262], ["C", 0.5, 0.3333, 0.2262], ["C", 0.6667, 0.6667, 0.2262], ["C", 0.8333, 0.0, 0.2262], ["C", 0.6667, 0.1667, 0.2262], ["C", 0.8333, 0.5, 0.2262], ["C", 0.0, 0.8333, 0.2262], ["C", 0.0, 0.3333, 0.2262], ["H", 0.1667, 0.6667, 0.2488], ["H", 0.3333, 0.0, 0.2488], ["H", 0.1667, 0.1667, 0.2488], ["H", 0.3333, 0.5, 0.2488], ["H", 0.5, 0.8333, 0.2488], ["H", 0.5, 0.3333, 0.2488], ["H", 0.6667, 0.6667, 0.2488], ["H", 0.8333, 0.0, 0.2488], ["H", 0.6667, 0.1667, 0.2488], ["H", 0.8333, 0.5, 0.2488], ["H", 0.0, 0.8333, 0.2488], ["H", 0.0, 0.3333, 0.2488], ["O", 0.0552, 0.3754, 0.7594], ["Nb", 0.524, 0.6785, 0.939], ["O", 0.4924, 0.8054, 0.9184], ["O", 0.9347, 0.0443, 0.7676], ["O", 0.2806, 0.2464, 0.9153], ["Ti", 0.7839, 0.4698, 0.8984], ["O", 0.2558, 0.2525, 0.7409], ["O", 0.1686, 0.8125, 0.9649], ["Ti", 0.4641, 0.9604, 0.9286], ["O", 0.6966, 0.7055, 0.9214], ["O", 0.1025, 0.7689, 0.8449], ["O", 0.1883, 0.6548, 0.7324], ["Ti", 0.6757, 0.0574, 0.639], ["O", 0.9774, 0.1767, 0.7122], ["Nb", 0.4611, 0.347, 0.7403], ["O", 0.6979, 0.2079, 0.6631], ["O", 0.0985, 0.0757, 0.8714], ["Nb", 0.4723, 0.4775, 0.875], ["Nb", 0.1915, 0.3678, 0.926], ["O", 0.6349, 0.4217, 0.6608], ["O", 0.3547, 0.3768, 0.6613], ["O", 0.3493, 0.6628, 0.6136], ["O", 0.2959, 0.0036, 0.8718], ["Nb", 0.8322, 0.8444, 0.6372], ["O", 0.8325, 0.5392, 0.8626], ["O", 0.6452, 0.7068, 0.6611], ["Ti", 0.6227, 0.5508, 0.804], ["O", 0.7951, 0.5676, 0.8065], ["O", 0.1896, 0.7693, 0.6704], ["O", 0.6319, 0.8994, 0.7648], ["O", 0.5757, 0.4055, 0.9015], ["Ti", 0.7697, 0.3923, 0.6464], ["O", 0.8335, 0.9977, 0.9244], ["Nb", 0.1042, 0.6558, 0.9366], ["O", 0.3349, 0.1889, 0.9674], ["O", 0.6248, 0.7311, 0.8183], ["Ti", 0.2902, 0.7459, 0.7005], ["O", 0.41, 0.145, 0.666], ["O", 0.3716, 0.938, 0.7093], ["O", 0.9324, 0.9237, 0.8179], ["Ti", 0.8235, 0.1665, 0.9256], ["O", 0.1524, 0.8232, 0.6137], ["Nb", 0.3163, 0.5068, 0.64], ["O", 0.85, 0.7048, 0.9657], ["Ti", 0.5024, 0.1021, 0.6901], ["O", 0.9409, 0.6237, 0.9175], ["O", 0.0396, 0.2381, 0.8328], ["O", 0.545, 0.4664, 0.8389], ["Nb", 0.5625, 0.7203, 0.7444], ["O", 0.4934, 0.9873, 0.9659], ["O", 0.8332, 0.1839, 0.9641], ["O", 0.2584, 0.8109, 0.9092], ["O", 0.1686, 0.365, 0.6155], ["O", 0.5481, 0.9473, 0.6718], ["O", 0.0108, 0.5175, 0.9663], ["Nb", 0.0417, 0.7045, 0.6455], ["O", 0.6249, 0.3214, 0.9629], ["O", 0.5268, 0.0107, 0.6142], ["Ti", 0.4641, 0.2763, 0.9393], ["O", 0.8322, 0.6842, 0.614], ["O", 0.3564, 0.6666, 0.9655], ["O", 0.1655, 0.3367, 0.965], ["O", 0.979, 0.5219, 0.616], ["O", 0.0809, 0.638, 0.7911], ["Nb", 0.9609, 0.0549, 0.8466], ["Nb", 0.879, 0.8615, 0.9378], ["O", 0.3847, 0.6351, 0.7632], ["O", 0.9769, 0.986, 0.6132], ["O", 0.1585, 0.5293, 0.9211], ["O", 0.5484, 0.6769, 0.8704], ["O", 0.993, 0.9986, 0.9673], ["O", 0.6781, 0.8489, 0.6126], ["O", 0.4583, 0.8821, 0.8524], ["Nb", 0.6151, 0.8491, 0.8485], ["O", 0.6558, 0.3361, 0.6127], ["Nb", 0.7737, 0.9026, 0.7898], ["O", 0.2205, 0.6133, 0.8623], ["Nb", 0.9539, 0.5925, 0.8295], ["O", 0.2791, 0.5884, 0.67], ["O", 0.2367, 0.5113, 0.8065], ["Nb", 0.2665, 0.8069, 0.868], ["O", 0.4785, 0.4868, 0.6148], ["O", 0.7302, 0.9995, 0.8183], ["O", 0.6975, 0.7032, 0.7719], ["O", 0.5276, 0.2403, 0.7205], ["Nb", 0.6426, 0.8398, 0.6848], ["Nb", 0.1771, 0.5703, 0.7698], ["O", 0.8226, 0.3356, 0.9066], ["O", 0.2835, 0.3957, 0.8637], ["Ti", 0.4576, 0.3123, 0.6421], ["O", 0.9193, 0.5345, 0.6663], ["O", 0.6348, 0.0777, 0.914], ["O", 0.4975, 0.4999, 0.9647], ["O", 0.4653, 0.7406, 0.7099], ["O", 0.5201, 0.3972, 0.7781], ["O", 0.9808, 0.4398, 0.8336], ["O", 0.3432, 0.1852, 0.6137], ["O", 0.9605, 0.8164, 0.6602], ["O", 0.7835, 0.9646, 0.8693], ["O", 0.0187, 0.2508, 0.9094], ["Ti", 0.2145, 0.0552, 0.8995], ["Ti", 0.1614, 0.4427, 0.8395], ["O", 0.6675, 0.8229, 0.9668], ["O", 0.0508, 0.9139, 0.9169], ["O", 0.5338, 0.5298, 0.7269], ["O", 0.7325, 0.8391, 0.7178], ["O", 0.8218, 0.1675, 0.6138], ["Nb", 0.0549, 0.2071, 0.7447], ["O", 0.4006, 0.1013, 0.922], ["O", 0.7988, 0.9847, 0.6596], ["O", 0.3969, 0.5156, 0.9141]]}, "structure_after_r2scan": {"lattice_angstrom": [[9.228, 5.328, 0.0], [-9.228, 5.328, 0.0], [0.0, 0.0, 47.312]], "sites_fractional": [["Si", 0.0003, 0.5044, 0.58], ["Si", 0.1637, 0.8312, 0.58], ["Si", 0.9959, 0.9983, 0.5793], ["Si", 0.1649, 0.3368, 0.5793], ["Si", 0.3321, 0.6654, 0.5786], ["Si", 0.3331, 0.1674, 0.5798], ["Si", 0.4969, 0.4995, 0.5784], ["Si", 0.6652, 0.8363, 0.5792], ["Si", 0.5003, 0.9998, 0.5794], ["Si", 0.6672, 0.3342, 0.5785], ["Si", 0.8321, 0.6677, 0.5788], ["Si", 0.8302, 0.1661, 0.5798], ["C", 0.1668, 0.6676, 0.5659], ["C", 0.332, 0.9994, 0.5673], ["C", 0.1647, 0.1672, 0.5674], ["C", 0.3318, 0.4995, 0.5649], ["C", 0.4983, 0.8332, 0.5659], ["C", 0.4995, 0.3338, 0.5661], ["C", 0.6648, 0.6677, 0.5666], ["C", 0.8324, 0.0017, 0.5657], ["C", 0.6653, 0.1668, 0.5658], ["C", 0.8332, 0.5019, 0.566], ["C", 0.9994, 0.834, 0.5659], ["C", 0.9968, 0.3344, 0.5671], ["Si", 0.1666, 0.6668, 0.5262], ["Si", 0.333, 0.9995, 0.5266], ["Si", 0.1662, 0.1666, 0.5266], ["Si", 0.3329, 0.4998, 0.5257], ["Si", 0.4997, 0.8332, 0.5261], ["Si", 0.4998, 0.3333, 0.5261], ["Si", 0.6662, 0.6669, 0.5262], ["Si", 0.8331, 0.0004, 0.5261], ["Si", 0.6665, 0.1664, 0.5261], ["Si", 0.8336, 0.5005, 0.5261], ["Si", 0.0, 0.8334, 0.5261], ["Si", 0.9991, 0.3335, 0.5265], ["C", 0.1667, 0.5, 0.5128], ["C", 0.3333, 0.8333, 0.5128], ["C", 0.1667, 1.0, 0.5128], ["C", 0.3333, 0.3333, 0.5128], ["C", 0.5, 0.6667, 0.5128], ["C", 0.5, 0.1667, 0.5128], ["C", 0.6667, 0.5, 0.5128], ["C", 0.8333, 0.8333, 0.5128], ["C", 0.6667, 1.0, 0.5128], ["C", 0.8333, 0.3333, 0.5128], ["C", 0.0, 0.6667, 0.5128], ["C", 0.0, 0.1667, 0.5128], ["Si", 0.1667, 0.5, 0.4728], ["Si", 0.3333, 0.8333, 0.4728], ["Si", 0.1667, 1.0, 0.4728], ["Si", 0.3333, 0.3333, 0.4728], ["Si", 0.5, 0.6667, 0.4728], ["Si", 0.5, 0.1667, 0.4728], ["Si", 0.6667, 0.5, 0.4728], ["Si", 0.8333, 0.8333, 0.4728], ["Si", 0.6667, 1.0, 0.4728], ["Si", 0.8333, 0.3333, 0.4728], ["Si", 0.0, 0.6667, 0.4728], ["Si", 0.0, 0.1667, 0.4728], ["C", 0.1667, 0.6667, 0.4595], ["C", 0.3333, 0.0, 0.4595], ["C", 0.1667, 0.1667, 0.4595], ["C", 0.3333, 0.5, 0.4595], ["C", 0.5, 0.8333, 0.4595], ["C", 0.5, 0.3333, 0.4595], ["C", 0.6667, 0.6667, 0.4595], ["C", 0.8333, 0.0, 0.4595], ["C", 0.6667, 0.1667, 0.4595], ["C", 0.8333, 0.5, 0.4595], ["C", 0.0, 0.8333, 0.4595], ["C", 0.0, 0.3333, 0.4595], ["Si", 0.1667, 0.6667, 0.4196], ["Si", 0.3333, 0.0, 0.4196], ["Si", 0.1667, 0.1667, 0.4196], ["Si", 0.3333, 0.5, 0.4196], ["Si", 0.5, 0.8333, 0.4196], ["Si", 0.5, 0.3333, 0.4196], ["Si", 0.6667, 0.6667, 0.4196], ["Si", 0.8333, 0.0, 0.4196], ["Si", 0.6667, 0.1667, 0.4196], ["Si", 0.8333, 0.5, 0.4196], ["Si", 0.0, 0.8333, 0.4196], ["Si", 0.0, 0.3333, 0.4196], ["C", 1.0, 0.5, 0.4064], ["C", 0.1667, 0.8333, 0.4064], ["C", 0.0, 0.0, 0.4064], ["C", 0.1667, 0.3333, 0.4064], ["C", 0.3333, 0.6667, 0.4064], ["C", 0.3333, 0.1667, 0.4064], ["C", 0.5, 0.5, 0.4064], ["C", 0.6667, 0.8333, 0.4064], ["C", 0.5, 1.0, 0.4064], ["C", 0.6667, 0.3333, 0.4064], ["C", 0.8333, 0.6667, 0.4064], ["C", 0.8333, 0.1667, 0.4064], ["Si", 1.0, 0.5, 0.3664], ["Si", 0.1667, 0.8333, 0.3664], ["Si", 0.0, 0.0, 0.3664], ["Si", 0.1667, 0.3333, 0.3664], ["Si", 0.3333, 0.6667, 0.3664], ["Si", 0.3333, 0.1667, 0.3664], ["Si", 0.5, 0.5, 0.3664], ["Si", 0.6667, 0.8333, 0.3664], ["Si", 0.5, 1.0, 0.3664], ["Si", 0.6667, 0.3333, 0.3664], ["Si", 0.8333, 0.6667, 0.3664], ["Si", 0.8333, 0.1667, 0.3664], ["C", 0.1667, 0.6667, 0.353], ["C", 0.3333, 0.0, 0.353], ["C", 0.1667, 0.1667, 0.353], ["C", 0.3333, 0.5, 0.353], ["C", 0.5, 0.8333, 0.353], ["C", 0.5, 0.3333, 0.353], ["C", 0.6667, 0.6667, 0.353], ["C", 0.8333, 0.0, 0.353], ["C", 0.6667, 0.1667, 0.353], ["C", 0.8333, 0.5, 0.353], ["C", 0.0, 0.8333, 0.353], ["C", 0.0, 0.3333, 0.353], ["H", 0.1667, 0.6667, 0.3304], ["H", 0.3333, 0.0, 0.3304], ["H", 0.1667, 0.1667, 0.3304], ["H", 0.3333, 0.5, 0.3304], ["H", 0.5, 0.8333, 0.3304], ["H", 0.5, 0.3333, 0.3304], ["H", 0.6667, 0.6667, 0.3304], ["H", 0.8333, 0.0, 0.3304], ["H", 0.6667, 0.1667, 0.3304], ["H", 0.8333, 0.5, 0.3304], ["H", 0.0, 0.8333, 0.3304], ["H", 0.0, 0.3333, 0.3304], ["Si", 0.0012, 0.4987, 0.001], ["Si", 0.167, 0.8293, 0.0001], ["Si", 0.0029, 0.9984, 0.0014], ["Si", 0.1689, 0.3331, 0.9999], ["Si", 0.3311, 0.6658, 0.9992], ["Si", 0.335, 0.1696, 0.9996], ["Si", 0.503, 0.5016, 0.0002], ["Si", 0.6654, 0.8287, 0.001], ["Si", 0.5017, 0.9962, 0.9998], ["Si", 0.6627, 0.3303, 0.9982], ["Si", 0.8373, 0.6713, 0.0002], ["Si", 0.8351, 0.1657, 0.9989], ["C", 0.1667, 0.665, 0.0142], ["C", 0.3346, 0.0001, 0.0118], ["C", 0.1682, 0.1673, 0.0132], ["C", 0.3343, 0.5003, 0.0127], ["C", 0.4993, 0.8306, 0.0134], ["C", 0.501, 0.3338, 0.0132], ["C", 0.6688, 0.6656, 0.0141], ["C", 0.8336, 0.9987, 0.0126], ["C", 0.6679, 0.1662, 0.012], ["C", 0.8316, 0.4982, 0.0116], ["C", 0.0039, 0.8334, 0.0143], ["C", 0.0009, 0.3312, 0.0128], ["Si", 0.1668, 0.6665, 0.0535], ["Si", 0.3333, 1.0, 0.0527], ["Si", 0.1673, 0.167, 0.0532], ["Si", 0.3334, 0.5002, 0.0529], ["Si", 0.4994, 0.8324, 0.0532], ["Si", 0.5004, 0.3335, 0.053], ["Si", 0.667, 0.6662, 0.0534], ["Si", 0.833, 0.9997, 0.053], ["Si", 0.667, 0.1668, 0.0526], ["Si", 0.8323, 0.4994, 0.0526], ["Si", 0.0008, 0.833, 0.0535], ["Si", 0.0002, 0.3327, 0.053], ["C", 0.1667, 0.5, 0.0664], ["C", 0.3333, 0.8333, 0.0664], ["C", 0.1667, 1.0, 0.0664], ["C", 0.3333, 0.3333, 0.0664], ["C", 0.5, 0.6667, 0.0664], ["C", 0.5, 0.1667, 0.0664], ["C", 0.6667, 0.5, 0.0664], ["C", 0.8333, 0.8333, 0.0664], ["C", 0.6667, 1.0, 0.0664], ["C", 0.8333, 0.3333, 0.0664], ["C", 0.0, 0.6667, 0.0664], ["C", 0.0, 0.1667, 0.0664], ["Si", 0.1667, 0.5, 0.1064], ["Si", 0.3333, 0.8333, 0.1064], ["Si", 0.1667, 1.0, 0.1064], ["Si", 0.3333, 0.3333, 0.1064], ["Si", 0.5, 0.6667, 0.1064], ["Si", 0.5, 0.1667, 0.1064], ["Si", 0.6667, 0.5, 0.1064], ["Si", 0.8333, 0.8333, 0.1064], ["Si", 0.6667, 1.0, 0.1064], ["Si", 0.8333, 0.3333, 0.1064], ["Si", 0.0, 0.6667, 0.1064], ["Si", 0.0, 0.1667, 0.1064], ["C", 0.1667, 0.6667, 0.1198], ["C", 0.3333, 0.0, 0.1198], ["C", 0.1667, 0.1667, 0.1198], ["C", 0.3333, 0.5, 0.1198], ["C", 0.5, 0.8333, 0.1198], ["C", 0.5, 0.3333, 0.1198], ["C", 0.6667, 0.6667, 0.1198], ["C", 0.8333, 0.0, 0.1198], ["C", 0.6667, 0.1667, 0.1198], ["C", 0.8333, 0.5, 0.1198], ["C", 0.0, 0.8333, 0.1198], ["C", 0.0, 0.3333, 0.1198], ["Si", 0.1667, 0.6667, 0.1597], ["Si", 0.3333, 0.0, 0.1597], ["Si", 0.1667, 0.1667, 0.1597], ["Si", 0.3333, 0.5, 0.1597], ["Si", 0.5, 0.8333, 0.1597], ["Si", 0.5, 0.3333, 0.1597], ["Si", 0.6667, 0.6667, 0.1597], ["Si", 0.8333, 0.0, 0.1597], ["Si", 0.6667, 0.1667, 0.1597], ["Si", 0.8333, 0.5, 0.1597], ["Si", 0.0, 0.8333, 0.1597], ["Si", 0.0, 0.3333, 0.1597], ["C", 1.0, 0.5, 0.1728], ["C", 0.1667, 0.8333, 0.1728], ["C", 0.0, 0.0, 0.1728], ["C", 0.1667, 0.3333, 0.1728], ["C", 0.3333, 0.6667, 0.1728], ["C", 0.3333, 0.1667, 0.1728], ["C", 0.5, 0.5, 0.1728], ["C", 0.6667, 0.8333, 0.1728], ["C", 0.5, 1.0, 0.1728], ["C", 0.6667, 0.3333, 0.1728], ["C", 0.8333, 0.6667, 0.1728], ["C", 0.8333, 0.1667, 0.1728], ["Si", 1.0, 0.5, 0.2129], ["Si", 0.1667, 0.8333, 0.2129], ["Si", 0.0, 0.0, 0.2129], ["Si", 0.1667, 0.3333, 0.2129], ["Si", 0.3333, 0.6667, 0.2129], ["Si", 0.3333, 0.1667, 0.2129], ["Si", 0.5, 0.5, 0.2129], ["Si", 0.6667, 0.8333, 0.2129], ["Si", 0.5, 1.0, 0.2129], ["Si", 0.6667, 0.3333, 0.2129], ["Si", 0.8333, 0.6667, 0.2129], ["Si", 0.8333, 0.1667, 0.2129], ["C", 0.1667, 0.6667, 0.2262], ["C", 0.3333, 0.0, 0.2262], ["C", 0.1667, 0.1667, 0.2262], ["C", 0.3333, 0.5, 0.2262], ["C", 0.5, 0.8333, 0.2262], ["C", 0.5, 0.3333, 0.2262], ["C", 0.6667, 0.6667, 0.2262], ["C", 0.8333, 0.0, 0.2262], ["C", 0.6667, 0.1667, 0.2262], ["C", 0.8333, 0.5, 0.2262], ["C", 0.0, 0.8333, 0.2262], ["C", 0.0, 0.3333, 0.2262], ["H", 0.1667, 0.6667, 0.2488], ["H", 0.3333, 0.0, 0.2488], ["H", 0.1667, 0.1667, 0.2488], ["H", 0.3333, 0.5, 0.2488], ["H", 0.5, 0.8333, 0.2488], ["H", 0.5, 0.3333, 0.2488], ["H", 0.6667, 0.6667, 0.2488], ["H", 0.8333, 0.0, 0.2488], ["H", 0.6667, 0.1667, 0.2488], ["H", 0.8333, 0.5, 0.2488], ["H", 0.0, 0.8333, 0.2488], ["H", 0.0, 0.3333, 0.2488], ["O", 0.0712, 0.3254, 0.7599], ["Nb", 0.5669, 0.667, 0.9367], ["O", 0.5116, 0.7832, 0.9174], ["O", 0.9448, 0.9844, 0.7656], ["O", 0.3229, 0.239, 0.907], ["Ti", 0.8175, 0.4618, 0.9026], ["O", 0.278, 0.1983, 0.7495], ["O", 0.1633, 0.8056, 0.9653], ["Ti", 0.4855, 0.9381, 0.9285], ["O", 0.7319, 0.6918, 0.9195], ["O", 0.1263, 0.7603, 0.8451], ["O", 0.1826, 0.6022, 0.7329], ["Ti", 0.6648, 0.0201, 0.6371], ["O", 0.0411, 0.1423, 0.7121], ["Nb", 0.4794, 0.2967, 0.7444], ["O", 0.6632, 0.1645, 0.6637], ["O", 0.1252, 0.0397, 0.8668], ["Nb", 0.4706, 0.4226, 0.8771], ["Nb", 0.209, 0.357, 0.9258], ["O", 0.5532, 0.3506, 0.6632], ["O", 0.2874, 0.3275, 0.6596], ["O", 0.3346, 0.6501, 0.6132], ["O", 0.3357, 0.9816, 0.8701], ["Nb", 0.8418, 0.8316, 0.6394], ["O", 0.875, 0.5195, 0.8666], ["O", 0.6542, 0.6703, 0.6565], ["Ti", 0.6456, 0.5011, 0.8077], ["O", 0.8252, 0.5407, 0.8121], ["O", 0.1636, 0.6798, 0.6698], ["O", 0.6521, 0.8526, 0.7652], ["O", 0.6058, 0.3865, 0.9045], ["Ti", 0.7088, 0.3483, 0.65], ["O", 0.849, 0.9734, 0.9251], ["Nb", 0.138, 0.6483, 0.9407], ["O", 0.3446, 0.1901, 0.965], ["O", 0.6438, 0.6763, 0.8196], ["Ti", 0.2841, 0.7059, 0.7018], ["O", 0.3456, 0.0649, 0.6714], ["O", 0.3492, 0.8907, 0.7112], ["O", 0.9563, 0.8769, 0.8158], ["Ti", 0.8449, 0.1495, 0.9262], ["O", 0.1494, 0.814, 0.6145], ["Nb", 0.335, 0.4972, 0.6357], ["O", 0.8536, 0.6995, 0.9663], ["Ti", 0.4792, 0.0482, 0.69], ["O", 0.9713, 0.6194, 0.9205], ["O", 0.045, 0.1868, 0.8306], ["O", 0.552, 0.4112, 0.8419], ["Nb", 0.5695, 0.6764, 0.7441], ["O", 0.5054, 0.9823, 0.9654], ["O", 0.8426, 0.1699, 0.9641], ["O", 0.2762, 0.7861, 0.9085], ["O", 0.1725, 0.3584, 0.6137], ["O", 0.5242, 0.9033, 0.6716], ["O", 0.0142, 0.5035, 0.9666], ["Nb", 0.0331, 0.6694, 0.643], ["O", 0.6366, 0.3142, 0.9631], ["O", 0.5179, 0.997, 0.6141], ["Ti", 0.4844, 0.2535, 0.9376], ["O", 0.8353, 0.6771, 0.6137], ["O", 0.3192, 0.6666, 0.9646], ["O", 0.175, 0.3304, 0.9647], ["O", 0.0059, 0.5235, 0.6145], ["O", 0.1056, 0.6001, 0.7934], ["Nb", 0.9729, 0.0045, 0.8442], ["Nb", 0.9181, 0.8557, 0.9376], ["O", 0.3916, 0.596, 0.7645], ["O", 0.9749, 0.9784, 0.6139], ["O", 0.1698, 0.504, 0.9204], ["O", 0.5639, 0.6266, 0.8715], ["O", 0.0119, 0.992, 0.9671], ["O", 0.6732, 0.8516, 0.6138], ["O", 0.4713, 0.826, 0.8523], ["Nb", 0.6317, 0.796, 0.8495], ["O", 0.6735, 0.3342, 0.6128], ["Nb", 0.792, 0.8433, 0.7892], ["O", 0.1917, 0.5755, 0.8571], ["Nb", 0.9909, 0.5615, 0.8333], ["O", 0.3775, 0.6144, 0.669], ["O", 0.2425, 0.4544, 0.8067], ["Nb", 0.284, 0.7803, 0.8675], ["O", 0.481, 0.4947, 0.6136], ["O", 0.7522, 0.9423, 0.819], ["O", 0.7082, 0.6504, 0.772], ["O", 0.5322, 0.1909, 0.7205], ["Nb", 0.5935, 0.766, 0.6806], ["Nb", 0.1868, 0.5241, 0.7699], ["O", 0.8528, 0.324, 0.9105], ["O", 0.2888, 0.374, 0.8642], ["Ti", 0.3722, 0.2253, 0.6508], ["O", 0.8674, 0.5097, 0.6614], ["O", 0.6563, 0.0594, 0.9139], ["O", 0.5105, 0.5102, 0.9656], ["O", 0.4556, 0.7106, 0.7153], ["O", 0.5604, 0.3501, 0.7805], ["O", 0.9731, 0.3813, 0.8319], ["O", 0.3402, 0.1717, 0.6142], ["O", 0.9736, 0.8054, 0.6599], ["O", 0.804, 0.9075, 0.8697], ["O", 0.0405, 0.2219, 0.9094], ["Ti", 0.247, 0.0408, 0.8958], ["Ti", 0.1554, 0.3918, 0.8385], ["O", 0.6571, 0.8092, 0.9665], ["O", 0.0874, 0.9141, 0.9162], ["O", 0.5243, 0.4726, 0.7303], ["O", 0.7028, 0.7659, 0.7123], ["O", 0.813, 0.1521, 0.6147], ["Nb", 0.0794, 0.1586, 0.7472], ["O", 0.4161, 0.0753, 0.9217], ["O", 0.773, 0.9406, 0.6624], ["O", 0.4171, 0.4946, 0.9152]]}, "definitions": "The barrier for holes is the channel's valence edge less the insulator's, and that for electrons is the insulator's conduction edge less the channel's. By our own rule, the glass's valence edge passes over one filled level for every 20 anions, which in oxides usually puts it 0.2 to 0.7 eV under the highest, and with nitrogen can put it further. Its conduction edge passes over up to as many empty levels that are spread over fewer than ten atoms.", "run_times": ["r²SCAN and HSE06 on the channel's crystal (8 atoms): 8 s on 16 vCPUs (Intel Xeon).", "melt, quench and vibrations of the glass with PET-MAD, 6 runs (99 atoms): 2,162 to 2,311 s each on 4 vCPUs (AMD EPYC).", "r²SCAN relaxation of the glass in the DFT code, 6 runs (99 atoms): 244 to 879 s each on 16 vCPUs (Intel Xeon).", "levels of the glass in the DFT code, once with HSE06 and twice with dielectric-dependent PBE0, 6 runs (99 atoms): 373 to 665 s each on 16 vCPUs (Intel Xeon).", "melt and quench of the insulator on the channel with PET-MAD, 10 runs (279 atoms): 1,101 to 1,541 s each on 16 vCPUs (AMD EPYC).", "r²SCAN relaxation of the stack in the DFT code, 10 runs (375 atoms): 203 to 591 s each on 16 vCPUs (Intel Xeon)."]}